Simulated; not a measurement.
{"formula": "Ag3NbCl8", "space_group": "C222", "property": "electric field gradients and quadrupole couplings", "method": {"name": "r²SCAN+rVV10", "program": "dft", "known_error": "In our tests on 74 crystals, 83 quadrupole couplings of various elements lay typically 10% from the measured ones, and within 25% four times in five, though small ones can be far off."}, "notes": ["The gradients are for atoms at rest. Vzz is the tensor's principal value of largest size. A coupling is the size of eQVzz/h, for the isotope's tabulated quadrupole moment Q (Stone, IAEA, INDC(NDS)-0833, 2021). A site's number counts its element's sites in the structure's order.", "The remaining notes are on the crystal's structure and ground state.", "r²SCAN+rVV10 puts Cu's and Ag's filled d levels too high, so such a compound's gap is typically 1 to 2 eV too narrow, and can close."], "values": {"sites": {"Ag1": {"Vzz_1e21_V_per_m2": -13.1, "asymmetry": 0.46}, "Ag2": {"Vzz_1e21_V_per_m2": -4.58, "asymmetry": 0.15}, "Nb": {"Vzz_1e21_V_per_m2": -6.65, "asymmetry": 0.07, "isotope": "93Nb", "quadrupole_coupling_size_MHz": 51.4, "highest_NQR_line_MHz": 8.57}, "Cl1": {"Vzz_1e21_V_per_m2": -13.3, "asymmetry": 0.29, "Vzz_axis": "at 90° to its shortest bond (to Ag)", "isotope": "35Cl", "quadrupole_coupling_size_MHz": 26.3, "highest_NQR_line_MHz": 13.3}, "Cl2": {"Vzz_1e21_V_per_m2": 5.08, "asymmetry": 0.67, "Vzz_axis": "along b (towards a neighbouring Nb)", "isotope": "35Cl", "quadrupole_coupling_size_MHz": 10.0, "highest_NQR_line_MHz": 5.38}, "Cl3": {"Vzz_1e21_V_per_m2": 8.21, "asymmetry": 0.34, "Vzz_axis": "at 19° to its shortest bond (to Nb)", "isotope": "35Cl", "quadrupole_coupling_size_MHz": 16.2, "highest_NQR_line_MHz": 8.26}}}, "structure": {"cell": {"a": 8.708, "b": 8.251, "c": 8.487}, "sites": [["Ag", "2a", 0, 0, 0], ["Ag", "4k", 0.25, 0.25, 0.8562], ["Nb", "2d", 0, 0, 0.5], ["Cl", "4g", 0, 0.2952, 0], ["Cl", "4h", 0, 0.2819, 0.5], ["Cl", "8l", 0.1955, 0.014, 0.3017]], "relaxed_in": "r²SCAN+rVV10", "starting_structure": "a calculated one from the Alexandria database"}, "ground_state": {"method": "r²SCAN+rVV10", "program": "dft", "energy_above_hull_meV_per_atom": 57, "magnetic_order": "none"}, "notes_on_the_results": {"notes": ["By Löwdin's projections, Cl1's p orbital along the axis of Vzz holds 1.98 electrons, and the two across it 1.80 each on average; Cl2's p orbital along the axis of Vzz holds 1.71 electrons, and the two across it 1.80 each on average; Cl3's p orbital along the axis of Vzz holds 1.70 electrons, and the two across it 1.83 each on average. These counts move charge from anions to cations, so they compare only between sites with like neighbours, and to about 0.03 electron. In our tests an imbalance of under 0.2 electron followed the gradient poorly."]}, "run_times": {"this_property": ["r²SCAN+rVV10 single point with electric field gradients (12 atoms, 144 k-points): 48 s on 4 vCPUs (Intel Xeon).", "r²SCAN+rVV10 single point (12 atoms, 144 k-points): 55 s on 4 vCPUs (Intel Xeon).", "Together these used 6.9 vCPU-minutes."]}}